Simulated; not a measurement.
{"formula": "PdAuBi2", "space_group": "P-3m1", "property": "phonon-limited electrical resistivity", "method": {"name": "Harmonic phonons and their coupling to the electrons by linear response in r²SCAN, without spin–orbit coupling, and then the Boltzmann equation, whose result our own script scales to the converged plasma energy", "program": "dft", "known_error": "In our tests it gave 0.35 to 1.6 times the measured resistivities of 37 compounds, and typically 0.85 times."}, "notes": ["The mesh of phonons stands for a supercell 11 Å wide. The electrons' smearing of 0.4 eV, with which the phonons were calculated, can hide a weak charge-density wave. For the sums over the Fermi surface, the phonons and their coupling were interpolated onto a much denser mesh.", "The resistivity that is given without an axis is the inverse of the conductivity's mean over directions, the mean free path is a mean too, and the plasma energy a root mean square.", "Spin–orbit coupling is left out, which may matter with Au and Bi.", "In our tests on 20 superconductors, λ in r²SCAN was typically 1.5 times the value inferred from experiment."], "caution": "Some of these results are doubtful; see the notes after them.", "structure": {"cell": {"a": 4.452, "c": 5.634}, "sites": [["Pd", "1a", 0, 0, 0], ["Au", "1b", 0, 0, 0.5], ["Bi", "2d", "1/3", "2/3", 0.225]], "relaxed_in": "r²SCAN", "starting_structure": "a calculated one from the Open Quantum Materials Database"}, "values": {"resistivity_300K_microohm_cm": 17, "resistivity_by_axis_300K_microohm_cm": {"a": 14, "c": 25}, "resistivity_rise_300K_percent_per_K": 0.34, "resistivity_77K_microohm_cm": 3.8, "resistivity_of_8nm_wire_along_best_of_three_axes_300K_microohm_cm": 28, "current_weighted_mean_free_path_300K_nm": 7.9, "drude_lifetime_300K_fs": 7.4, "electronic_thermal_conductivity_by_wiedemann_franz_300K_W_per_m_K": 44, "plasma_energy_eV": 6.3, "plasma_energy_by_axis_eV": {"a": 6.8, "c": 5.3}, "root_mean_square_fermi_speed_1e6_m_per_s": 0.97, "states_of_both_spins_at_fermi_level_per_eV_per_atom": 0.39, "electron_phonon_coupling_lambda": 0.55, "transport_electron_phonon_coupling": 0.55, "phonon_energy_below_which_half_of_the_transport_coupling_lies_meV": 7.3, "phonon_energy_below_which_half_of_the_resistivity_at_77K_lies_meV": 6.7}, "ground_state": {"method": "r²SCAN", "program": "dft", "energy_above_hull_meV_per_atom": 0, "magnetic_order": "none"}, "notes_on_the_results": {"notes": ["In μΩ cm, the resistivity is 1207 times the transport coupling, λ_tr, over the square of the plasma energy in eV, times 0.99 for how fully 300 K excites the phonons, and times 1.02 for the rest: the current favours the states that scatter least, and the bands change within kT of the Fermi level. The rise with temperature and the value at 77 K are by Ziman's formula, which at 77 K lay 10 to 80% above the full Boltzmann equation in our tests.", "The wire is a square one along a, the best of three directions at right angles, whose walls scatter every electron diffusely. Wires in other directions may differ: in our two tests on cubic metals, they gave up to 7% more in NiAl, and about twice as much in ReO₃.", "The mean free path isn't scaled to the converged plasma energy, and its convergence with the mesh for the Fermi surface wasn't checked. With an eighth of the points on the mesh for the Fermi surface, the resistivity comes out 3% lower, and changes by up to 3% along single directions, and the wire's differs by 1%. The full mesh's density of states is within 3% of the converged one. The phonons' own mesh wasn't refined. At q = (0.5, 0, 0) and q = (0.5, 0, 0.5) in the reciprocal axes of the cell that is given, where a distortion would double the primitive cell, the phonons are merely interpolated, so an instability there could be missed."]}, "run_times": {"this_property": ["r²SCAN single point (4 atoms, 100 k-points): 5 s on 4 vCPUs (Intel Xeon).", "r²SCAN relaxation (4 atoms, 525 k-points, 3 steps): 10 s on 4 vCPUs (Intel Xeon).", "r²SCAN relaxation (4 atoms, 2,304 k-points, 3 steps): 9 s on 16 vCPUs (Intel Xeon).", "r²SCAN DFPT electron–phonon coupling with its ground state, Boltzmann resistivity and Eliashberg equations (4 atoms, 486 k-points, 18-point q-mesh, 9,216-point fine k- and q-mesh): 13 min on 60 vCPUs (Intel Xeon).", "Together these used 13 vCPU-hours."]}}